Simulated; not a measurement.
{"formula": "KLiUBr6", "space_group": "P-31c", "property": "effective masses", "method": {"name": "r²SCAN+U without spin–orbit coupling or phonons, as the bare bands' conductivity masses, averaged over each edge's carriers at 300 K", "program": "The DFT code and BoltzTraP2 26.3.1"}, "notes": ["A carrier's mass is the harmonic mean over directions.", "The distance to the next band is the least at one k-point, among the states within 0.1 eV of the edge.", "A density-of-states mass is that of one band with both spins which would hold as many carriers.", "Spin–orbit coupling splits a degenerate valence top, and can make the holes' density-of-states mass lighter.", "The moments are held in their order, which a real crystal may have lost at 300 K. Another order, even of nearly the same energy, can halve or double a heavy mass.", "Values are capped at 50 mₑ. A heavier mass is only rough, and the interpolation's noise can make it far too light.", "These masses can depend strongly on the U, and with the same U two codes differed by a quarter in one of our tests. Real carriers in such a crystal may hop as small polarons, which are left out.", "In reality an actinide's 5f bands are much changed by spin–orbit coupling and by correlation, which are left out, so the figures for any edge that is made of them are only a rough guide.", "Coordinates of k are in the reciprocal axes of the conventional cell.", "The remaining notes are on the crystal's structure and ground state.", "The ground state's moments on uranium are the spins alone, without the orbital moments that spin–orbit coupling brings. The real moments on uranium, and their order, may be quite different, or they may vanish.", "In our tests on UO₂, CeO₂ and CeF₃, the gap in r²SCAN+U was about 1 to 3 eV too narrow (against the measured gaps in Chen and Kaltsoyannis, J. Phys. Chem. C 126, 11426, 2022; Lukens et al., Chemical Science, 2023; and Itoh et al., Journal of Luminescence, 2009).", "With spin–orbit coupling a gap in r²SCAN+U is usually too narrow, so it needn't be nearer the real one than the gap without.", "r²SCAN+U can choose the wrong magnetic order, or give one to a crystal that really has none."], "caution": "Some of these results are doubtful; see the notes after them.", "structure": {"cell": {"a": 7.138, "c": 14.47}, "sites": [["K", "2b", 0, 0, 0], ["Li", "2c", "1/3", "2/3", 0.25], ["U", "2d", "2/3", "1/3", 0.25], ["Br", "12i", -0.0019, 0.3646, 0.6386]], "relaxed_in": "r²SCAN+U (U = 1 eV on uranium)", "starting_structure": "a calculated one from the Alexandria database"}, "values": {"electron_mass_mₑ": 27, "electron_masses_by_direction_mₑ": {"in the ab plane": 19, "along c": "over 50"}, "electron_density_of_states_mass_mₑ": 14, "effective_density_of_conduction_states_at_300_K_per_cm3": 1.3e+21, "conduction_bottom_at": "M", "distance_to_the_next_conduction_band_of_its_spin_eV": 0.0, "distance_to_the_conduction_bottom_of_the_other_spin_eV": 1.01, "hole_mass_mₑ": 18, "hole_masses_by_direction_mₑ": {"in the ab plane": 12, "along c": "over 50"}, "hole_density_of_states_mass_mₑ": 13, "effective_density_of_valence_states_at_300_K_per_cm3": 1.1e+21, "valence_top_at": "near k = (0.67, −0.33, 0.33)", "distance_to_the_next_valence_band_of_its_spin_eV": 0.0, "distance_to_the_valence_top_of_the_other_spin_eV": 0.84}, "ground_state": {"method": "r²SCAN+U", "program": "dft", "energy_above_hull_meV_per_atom": 10, "magnetic_order": "ferromagnetic", "kind_of_order_is_decided_in_this_method": false}, "notes_on_the_results": {"notes": ["Electrons, whose edge lies at M: 18.8 mₑ in the ab plane and 180 along c, with a harmonic mean of 26.8. Their density-of-states mass, that of one band with both spins which would hold as many carriers as all their valleys do, is 13.9 mₑ. At the edge's own wavevector, the next band of its spin lies 0.02 eV higher. Among the states within 0.1 eV of the edge, that vertical distance falls to zero. The other spin's edge lies about 1.01 eV higher.", "Holes, whose edge lies at a point near k = (0.67, −0.33, 0.33): 12.4 mₑ in the ab plane and 100 along c, with a harmonic mean of 17.5. Their density-of-states mass, that of one band with both spins which would hold as many carriers as all their valleys do, is 12.5 mₑ. Two bands of one spin meet at the edge, to within 5 meV. The other spin's edge lies about 0.84 eV lower.", "The gap of these bands, 1.79 eV, is well under HSE06's, 3.14, so their edges may be other states than the real ones, or have other shapes.", "The remaining notes are on the crystal's structure and ground state.", "The magnetic order is undecided, since the lowest states are too close to rank with confidence. The spins lie 7.1 Å or more apart and hardly couple, so they would be paramagnetic at all but the lowest temperatures."], "on_the_method": {"known_error": "We have no test on magnets or on bands as narrow as its electrons' and holes', whose masses depend strongly on the functional and the U, and whose real carriers often hop as small polarons."}}, "run_times": {"this_property": ["r²SCAN+U single point with band energies, 5 runs (18 atoms, 75 k-points, spin-polarised): from 25 s (bands at 1 k-point) to 5.7 min (bands at 320 k-points) on 16 vCPUs (Intel Xeon), summing to 10 min.", "BoltzTraP2, band interpolation and Boltzmann transport (18 atoms, 8 bands, 48 irreducible k-points): 2 s on 4 vCPUs (AMD EPYC).", "Together these used 2.7 vCPU-hours."]}}